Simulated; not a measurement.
{"formula": "Pr2Ti2O7", "space_group": "P2_1", "property": "band gap", "method": {"name": "HSE06, without phonons or spin–orbit coupling", "program": "our DFT code"}, "notes": ["Real 4f levels can lie within the gap, and absorb light below it.", "The remaining notes are on the crystal's structure and ground state.", "Pr is calculated as trivalent, with its 4f electrons held in the core, so their moment and levels are left out. Its PAW file is pslibrary's, regenerated with an added f projector that was set by agreement with VASP.", "Pr's filled 4f level can really lie above the anions' bands, and narrow the gap greatly. Pr₂O₃'s measured optical gap is 3.9 eV (quoted by Boust et al., arXiv:2110.00400), while in our test HSE06 gave 5.3 with Pr's 4f shell frozen."], "caution": "The crystal's structure or ground state is in some doubt; see the notes after the results.", "structure": {"cell": {"a": 7.717, "b": 5.527, "c": 13.125, "beta": 98.52}, "sites": [["Pr", "2a", 0.1461, 0, 0.0742], ["Pr", "2a", 0.2285, 0.5979, 0.408], ["Pr", "2a", 0.2806, 0.1073, 0.6185], ["Pr", "2a", 0.3503, 0.565, 0.8824], ["Ti", "2a", 0.0316, 0.5932, 0.6194], ["Ti", "2a", 0.0737, 0.0652, 0.8207], ["Ti", "2a", 0.4154, 0.5583, 0.1743], ["Ti", "2a", 0.4722, 0.0951, 0.3783], ["O", "2a", 0.0248, 0.9064, 0.6844], ["O", "2a", 0.0396, 0.3387, 0.5181], ["O", "2a", 0.0796, 0.8008, 0.906], ["O", "2a", 0.1125, 0.3954, 0.7264], ["O", "2a", 0.1286, 0.2824, 0.9282], ["O", "2a", 0.1741, 0.6538, 0.1958], ["O", "2a", 0.2231, 0.0474, 0.392], ["O", "2a", 0.273, 0.6786, 0.5928], ["O", "2a", 0.3272, 0.0083, 0.8065], ["O", "2a", 0.3754, 0.2801, 0.1099], ["O", "2a", 0.4089, 0.7673, 0.0597], ["O", "2a", 0.4343, 0.4108, 0.3174], ["O", "2a", 0.4702, 0.3388, 0.5201], ["O", "2a", 0.4993, 0.9007, 0.2705]], "relaxed_in": "r²SCAN", "starting_structure": "a calculated one from the Materials Project"}, "values": {"band_gap_eV": 4.52, "gap_type": "direct", "valence_top_at": "Γ", "conduction_bottom_at": "Γ", "least_direct_gap_eV": 4.52}, "ground_state": {"method": "r²SCAN", "program": "our DFT code", "energy_above_hull_meV_per_atom": 0, "band_gap_eV": 3.35, "magnetic_order_without_4f_moments": "none"}, "notes_on_the_results": {"notes": ["The remaining notes are on the crystal's structure and ground state.", "Learned potentials relaxed some other structures of this formula and put them higher, and DFT didn't calculate them, so one may still be lower."], "on_the_method": {"known_error": "In our tests on 35 oxides of early transition metals to which it gave over 4 eV, HSE06's gap was always wider than the measured one, mostly an edge of absorption, by 1.0 eV on average."}}, "run_times": {"this_property": ["Our DFT code, HSE06 single point with band energies (44 atoms, 12 k-points, bands at 6 k-points): 11 min on 16 vCPUs (AMD EPYC)."]}}